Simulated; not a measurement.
{"formula": "Sr2ScGaS5", "space_group": "Cmc2_1", "property": "Pockels effect", "method": {"name": "r²SCAN perturbation theory for χ⁽²⁾, the Raman tensors, the Born charges and the vibrations at Γ, in a clamped cell at 0 K and at low optical frequency", "program": "The DFT code, with our own scripts for combining those by Veithen, Gonze and Ghosez's formula", "known_error": "In our tests on ten bulk crystals with gaps over 1.5 eV in r²SCAN, a main entry was typically 16% from the measured one and 0.6 to 1.3 times it, but three or four times off against films of AlN and GaN, and other entries were rougher."}, "notes": ["r is in Voigt's notation, with x, y and z along a, b and c. Symmetry gives the entries that aren't listed, and all change sign in the inverted crystal.", "Each largest value is over all polarisations of the light and directions of the field. The field's sense, which isn't given, is the one that makes r positive, and its parts' signs follow that.", "A field E changes the refractive index n by −n³rE/2.", "A direction in square brackets is a lattice vector's.", "The remaining notes are on the crystal's structure and ground state.", "The gap in r²SCAN is typically 20 to 30% too narrow, by our tests."], "structure": {"cell": {"a": 3.861, "b": 17.436, "c": 12.265}, "sites": [["Sr", "4a", 0, 0.1177, 0], ["Sr", "4a", 0, 0.1299, 0.3634], ["Sc", "4a", 0, 0.2101, 0.6566], ["Ga", "4a", 0, 0.4404, 0.2476], ["S", "4a", 0, 0.0502, 0.6421], ["S", "4a", 0, 0.2919, 0.0191], ["S", "4a", 0, 0.3131, 0.3046], ["S", "4a", 0, 0.3509, 0.678], ["S", "4a", 0, 0.4989, 0.9062]], "relaxed_in": "r²SCAN", "starting_structure": "a calculated one from the Alexandria database"}, "values": {"largest_r_pm_per_V": 1.94, "largest_n3r_pm_per_V": 23.0, "largest_n3r_over_the_permittivity_along_the_field_pm_per_V": 1.76, "of_the_largest_r": {"light_polarised": "at θ = 48° from z and φ = 90° from x", "field": "along [011]", "electrons_part_pm_per_V": 0.91, "ions_part_pm_per_V": 1.02, "clamped_permittivity_along_the_field": 13.0, "vibrations_that_give_most": [{"frequency_cm-1": 315, "part_pm_per_V": 0.37, "kinetic_energy": "78% on S and 12% on Ga"}]}, "r_pm_per_V": {"r42": -1.58, "r23": -1.31, "r13": 1.21, "r51": 1.07, "r33": -0.92}, "electrons_parts_pm_per_V": {"r42": -0.72, "r23": -0.72, "r13": 0.9, "r51": 0.98, "r33": -0.38}, "ions_parts_pm_per_V": {"r42": -0.85, "r23": -0.59, "r13": 0.31, "r51": 0.08, "r33": -0.54}, "refractive_indices_for_light_polarised": {"along a": 2.386, "along b": 2.284, "along c": 2.277}}, "ground_state": {"method": "r²SCAN", "program": "dft", "energy_above_hull_meV_per_atom": 13, "magnetic_order": "none"}, "notes_on_the_results": {"notes": ["The electrons' response keeps r²SCAN's own gap, which is about 2.3 eV on its k-mesh, though a mesh can miss the band edges. The cell is clamped, as above its acoustic resonances, so the part that a piezoelectric strain adds is left out.", "The product n³r is largest for about the same light and field as r.", "The ratio of n³r to the clamped permittivity along the field is largest for about the same light and field as r."]}, "run_times": {"this_property": ["r²SCAN DFPT Raman tensors and χ⁽²⁾ with their ground state (18 atoms, 24 k-points, 162-point k-mesh for the density and further k-points of its own for the field's response): 6.1 min on 16 vCPUs (Intel Xeon).", "r²SCAN DFPT Γ-point phonons, permittivity and Born charges with their ground state (18 atoms, 40 k-points, further k-points of its own for the field's response): 88 s on 16 vCPUs (AMD EPYC).", "Together these used 2.0 vCPU-hours."]}}